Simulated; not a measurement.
{"formula": "Mo2NiPt8", "space_group": "C2/m", "property": "Bader charges", "method": {"name": "r²SCAN, with Bader's analysis of the density", "program": "our DFT code", "known_error": "In our tests on over 100 crystals, our DFT code's and VASP's mean charges of an element differed by 0.01 e in the median, and by about 0.3 e at most, in perchlorates, where our DFT code's match a calculation with all the electrons."}, "notes": ["Sites are numbered by element in the order of the structure's list, and are given only where an element's atoms differ by 0.05 e or more.", "A Bader charge is not an oxidation state: in a salt it's usually smaller, and in an alloy it also counts how the atoms share the space.", "Our own script averages the atoms' charges, and gives any maximum of the density on a bond between two like atoms of a non-metal or metalloid to those atoms.", "Electrons between the atoms, as in an electride, count as an atom's unless the density has a maximum there.", "The values leave out spin–orbit coupling.", "The remaining notes are on the crystal's structure and ground state.", "r²SCAN can give a metal moments that are too large, or that the real one lacks, and can choose the wrong order."], "values": {"mean_charges_e": {"Mo": 1.1, "Ni": 0.5, "Pt": -0.34}, "charges_of_unlike_sites_e": {"Pt1": -0.38, "Pt2": -0.33, "Pt3": -0.37, "Pt4": -0.27}, "mean_basin_volumes_Å3": {"Mo": 12.2, "Ni": 10.4, "Pt": 16.2}}, "structure": {"cell": {"a": 14.099, "b": 3.888, "c": 6.184, "beta": 104.57}, "sites": [["Mo", "4i", 0.2725, 0, 0.3656], ["Ni", "2a", 0, 0, 0], ["Pt", "4i", 0.0941, 0, 0.4537], ["Pt", "4i", 0.1804, 0, 0.917], ["Pt", "4i", 0.3606, 0, 0.809], ["Pt", "4i", 0.4528, 0, 0.2661]], "relaxed_in": "r²SCAN", "starting_structure": "a calculated one from the Alexandria database"}, "ground_state": {"method": "r²SCAN", "program": "our DFT code", "energy_above_hull_meV_per_atom": 51, "magnetic_order": "ferromagnetic"}, "run_times": {"this_property": ["Our DFT code, r²SCAN single point with Bader charges (11 atoms, 640 k-points, spin-polarised): 1.7 min on 16 vCPUs (Intel Xeon)."]}}